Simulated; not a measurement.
{"formula": "Pb2ScInBr8", "space_group": "P2/m", "property": "spin–orbit splittings at the band edges", "method": {"name": "r²SCAN with spin–orbit coupling", "program": "dft", "known_error": "In our tests on 11 semiconductors with no atom heavier than tellurium, r²SCAN's split-off energies were typically 5% under the measured ones (in Carrier and Wei, arXiv:cond-mat/0403409), while its gaps are usually too narrow, and its spin splittings have had only one test against measurement (Sakano et al., arXiv:1205.3005)."}, "notes": ["The bands, and so the gap, were made self-consistent with spin–orbit coupling, with no atom moved.", "The crystal has an inversion, which with time reversal keeps every level twofold, so no band's spins are split.", "Coordinates of k are in the reciprocal axes of the conventional cell.", "The remaining notes are on the crystal's structure and ground state.", "Without spin–orbit coupling, the gap in r²SCAN+rVV10 of a compound of Pb, Bi or Po can be far wider than the real one, as it is in PbTe and Bi₂Te₃.", "With spin–orbit coupling a gap in r²SCAN+rVV10 is usually too narrow, so it needn't be nearer the real one than the gap without."], "values": {"r²SCAN_gap_without_the_coupling_eV": 1.6, "r²SCAN_gap_with_the_coupling_eV": 1.4, "valence_top_at": "near k = (0.19, 0.49, −0.18)", "conduction_bottom_at": "zone-boundary point k = (0.5, 0, 0)", "valence_spin_splitting_meV": 0, "valence_spin_splitting_coefficient_α_eV_Å": 0, "conduction_spin_splitting_meV": 0, "conduction_spin_splitting_coefficient_α_eV_Å": 0}, "structure": {"cell": {"a": 6.596, "b": 8.926, "c": 7.007, "beta": 91.2}, "sites": [["Pb", "2i", 0, 0.2452, 0], ["Sc", "1g", 0.5, 0, 0.5], ["In", "1h", 0.5, 0.5, 0.5], ["Br", "2m", 0.2825, 0, 0.8204], ["Br", "2n", 0.2426, 0.5, 0.8698], ["Br", "4o", 0.2579, 0.2112, 0.3603]], "relaxed_in": "r²SCAN+rVV10", "starting_structure": "a calculated one from the Alexandria database"}, "ground_state": {"method": "r²SCAN+rVV10", "program": "dft", "energy_above_hull_meV_per_atom": 73, "magnetic_order": "none"}, "notes_on_the_results": {"notes": ["Without the coupling, neither edge is a threefold level that lies clear of the other bands, so no split-off energy is given."]}, "run_times": {"this_property": ["r²SCAN single point, 2 runs (12 atoms): 14 s (24 k-points) and 21 s (96 k-points) on 4 vCPUs (Intel Xeon).", "r²SCAN single point with band energies, 2 runs (12 atoms, 24 k-points): 7 s (bands at 53 k-points) and 12 s (bands at 70 k-points) on 16 vCPUs (Intel Xeon).", "r²SCAN single point with band energies (12 atoms, 24 k-points, bands at 20 k-points): 15 s on 4 vCPUs (Intel Xeon).", "r²SCAN+SOC single point with band energies (12 atoms, 24 k-points, with a search for the band edges over many further k-points): 12 s on 16 vCPUs (Intel Xeon).", "Together these used 12 vCPU-minutes."]}}